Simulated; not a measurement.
{"formula": "K6AuI5", "space_group": "C2/m", "property": "relaxed structure and formation energy", "method": {"name": "r²SCAN+rVV10", "program": "our DFT code"}, "notes": ["A learned potential took the relaxation's first steps, and DFT finished it. No distortion of lower symmetry was looked for, except any that an order of spins or orbitals brings, so the crystal may be unstable against one.", "The values with spin–orbit coupling rest on a further run, with no atom moved. All the others leave it out. In our tests on six compounds, our DFT code and VASP differed by 0.01 eV per atom on average in the coupling's effect on the formation energy.", "The hull is built from a list of measured and predicted phases of these elements, in the same method. Most of those were relaxed by a learned potential and then loosely by DFT, which in a few left the potential's cell as it was.", "In our tests the cohesive energies of 22 transition metals missed by 0.4 eV per atom on average, and a compound carries its elements' errors in proportion.", "A label such as K1 counts that element's sites, in the structure's order.", "The formation energy is relative to bcc K, fcc Au and solid I₂.", "Our list of phases has no other structure of this formula, so none was compared.", "In our tests on compounds of Rh, Ir, Pd, Pt or Au with oxygen or a halogen, the gap in r²SCAN+rVV10 was typically 30 to 50% narrower than HSE06's, which may itself be too wide.", "With spin–orbit coupling a gap in r²SCAN+rVV10 is usually too narrow, so it needn't be nearer the real one than the gap without."], "values": {"formation_energy_eV_per_atom": -1.429, "energy_above_hull_meV_per_atom": 27, "cohesive_energy_eV_per_atom": 2.81, "band_gap_eV": 4.25, "gap_is_direct": false, "least_direct_gap_eV": 4.28, "density_g_per_cm3": 3.53, "volume_Å3_per_atom": 41.81, "magnetic_order": "none", "formation_energy_with_spin_orbit_eV_per_atom": -1.405, "band_gap_with_spin_orbit_eV": 4.05, "least_direct_gap_with_spin_orbit_eV": 4.05, "dimensions_of_bonding": 3, "is_polar": false, "nearest_neighbours_Å": {"K–Au": 3.39, "K–I": 3.47}, "neighbours": {"K1": "1 Au at 3.40 Å and 5 I (4 at 3.48 and 1 at 3.55 Å)", "K2": "1 Au at 3.39 Å and 5 I (2 at 3.47, 2 at 3.48 and 1 at 3.53 Å)", "Au": "6 K (4 at 3.39 and 2 at 3.40 Å) [octahedron]", "I1": "6 K (4 at 3.47 and 2 at 3.55 Å)", "I2": "6 K at 3.48 Å", "I3": "6 K (2 at 3.47, 2 at 3.48 and 2 at 3.53 Å)"}, "lowest_mixture_of_other_formulas": [{"formula": "KI", "space_group": "Fm-3m", "share_of_atoms": 0.833, "formation_energy_eV_per_atom": -1.693, "structure_is_from": "the Materials Project"}, {"formula": "K3Au2", "space_group": "C2/c", "share_of_atoms": 0.083, "formation_energy_eV_per_atom": -0.233, "structure_is_from": "our own calculations"}, {"formula": "K2Au3", "space_group": "Immm", "share_of_atoms": 0.083, "formation_energy_eV_per_atom": -0.31, "structure_is_from": "the Materials Project"}], "energy_above_that_mixture_meV_per_atom": 27}, "structure": {"cell": {"a": 8.502, "b": 14.726, "c": 8.502, "beta": 109.49}, "sites": [["K", "4i", 0.2426, 0, 0.7534], ["K", "8j", 0.244, 0.1625, 0.2449], ["Au", "2a", 0, 0, 0], ["I", "2d", 0, 0.5, 0.5], ["I", "4g", 0, 0.3337, 0], ["I", "4h", 0, 0.169, 0.5]], "relaxed_in": "r²SCAN+rVV10", "before_relaxation": {"source": "a calculated one from the Alexandria database", "space_group": "C2/m", "cell": {"a": 8.722, "b": 15.08, "c": 8.701, "beta": 109.46}, "sites": [["K", "4i", 0.2451, 0, 0.7539], ["K", "8j", 0.2462, 0.1637, 0.2472], ["Au", "2a", 0, 0, 0], ["I", "2d", 0, 0.5, 0.5], ["I", "4g", 0, 0.3331, 0], ["I", "4h", 0, 0.1672, 0.5]]}}, "notes_on_the_results": {"notes": ["The relaxed crystal is itself among the listed phases, one from Alexandria.", "No moments survive from a start with parallel spins.", "The band gap is indirect, from the zone-boundary point k = (0.5, 0.5, 0) to a point near k = (0, 0.67, 0). The least direct gap lies at the zone-boundary point k = (0.5, 0.5, 0). Here k is in the reciprocal axes of the conventional cell."], "on_the_method": {"known_error": "On compounds with a large volume per atom in our tests, it missed measured formation enthalpies by 0.06 eV per atom and volumes by 1.7% on average. Its competing phases and elements may have used any of our builds. Put on one zero, their energies agreed within 0.13 meV per atom in nine of ten, but about one magnetic run in fifty ended in another state."}}, "run_times": {"relaxation_and_ground_state": ["The learned potential PET-MAD, first guess at the structure, which DFT may not use (12 atoms): 9 s on 4 vCPUs (Intel Xeon).", "Our DFT code, r²SCAN+rVV10 single point, 2 runs (12 atoms): 13 s (18 k-points) and 36 s (3×3×3 k-mesh, spin-polarised) on 4 vCPUs (Intel Xeon).", "Our DFT code, r²SCAN+rVV10 relaxation, 2 runs (12 atoms): 8 s (3×3×3 k-mesh, 5 steps) and 16 s (100 k-points, 2 steps) on 16 vCPUs (Intel Xeon).", "Our DFT code, r²SCAN+rVV10 single point with band energies, 3 runs (12 atoms, 3×3×3 k-mesh): from 14 s (bands at 17 k-points) to 20 s (bands at 76 k-points) on 16 vCPUs (Intel Xeon), summing to 49 s.", "Our DFT code, r²SCAN+rVV10+SOC single point with band energies, 2 runs (12 atoms, 18 k-points): 18 s (bands at 11 k-points) and 28 s (with a search for the band edges over many further k-points) on 16 vCPUs (Intel Xeon).", "Together these used 36 vCPU-minutes."]}}